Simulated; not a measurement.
{"formula": "MoO3Cl", "space_group": "P1", "property": "relaxed structure and formation energy", "method": {"name": "r²SCAN+rVV10", "program": "dft", "known_error": "On layered crystals in our tests, it missed measured formation enthalpies by 0.08 eV per atom and volumes by 1.9% on average. Its competing phases and elements may have used any of our builds. Put on one zero, their energies agreed within 0.13 meV per atom in nine of ten, but about one magnetic run in fifty ended in another state."}, "notes": ["The hull is built from a list of measured and predicted phases of these elements, in the same method. Most of those were relaxed by a learned potential and then loosely by DFT, which in a few left the potential's cell as it was.", "In our tests the cohesive energies of 22 transition metals missed by 0.4 eV per atom on average, and a compound carries its elements' errors in proportion.", "A label such as Mo1 counts that element's sites, in the structure's order.", "The formation energy is relative to bcc Mo, O₂ molecules and Cl₂ molecules.", "Our list of phases has no other structure of this formula, so none was compared."], "caution": "Some of these results are doubtful; see the notes after them.", "structure": {"cell": {"a": 3.769, "b": 7.148, "c": 7.5, "alpha": 62.18, "beta": 80.53, "gamma": 90.1}, "sites": [["Mo", "1a", 0, 0, 0], ["Mo", "1a", 0.1839, 0.5734, 0.8486], ["O", "1a", 0.0808, 0.7629, 0.9555], ["O", "1a", 0.1018, 0.2937, 0.89], ["O", "1a", 0.2646, 0.7232, 0.5937], ["O", "1a", 0.5613, 0.0226, 0.9367], ["O", "1a", 0.6208, 0.534, 0.9135], ["O", "1a", 0.9266, 0.9069, 0.2542], ["Cl", "1a", 0.61, 0.441, 0.4385], ["Cl", "1a", 0.7901, 0.2029, 0.3886]], "relaxed_in": "r²SCAN+rVV10", "before_relaxation": {"source": "a calculated one from the Alexandria database", "space_group": "P1", "cell": {"a": 3.839, "b": 7.277, "c": 8.406, "alpha": 65.72, "beta": 82.4, "gamma": 89.95}, "sites": [["Mo", "1a", 0, 0, 0], ["Mo", "1a", 0.1473, 0.5701, 0.8517], ["O", "1a", 0.072, 0.7804, 0.9314], ["O", "1a", 0.0754, 0.2856, 0.9199], ["O", "1a", 0.201, 0.6808, 0.6271], ["O", "1a", 0.5482, 0.0213, 0.9514], ["O", "1a", 0.5992, 0.5456, 0.9004], ["O", "1a", 0.9468, 0.9007, 0.2246], ["Cl", "1a", 0.5175, 0.409, 0.4506], ["Cl", "1a", 0.6694, 0.1763, 0.3948]]}}, "values": {"formation_energy_eV_per_atom": -1.63, "energy_above_hull_meV_per_atom": 86, "cohesive_energy_eV_per_atom": 4.8, "band_gap_eV": 1.0, "gap_is_direct": false, "least_direct_gap_eV": 1.26, "density_g_per_cm3": 3.39, "volume_Å3_per_atom": 17.56, "magnetic_order": "none", "dimensions_of_bonding": 2, "is_polar": true, "nearest_neighbours_Å": {"Mo–O": 1.67, "Cl–Cl": 2.0}, "neighbours": {"Mo1 and Mo2": "5 O at 1.67 to 2.09 Å [MoO₅ square pyramid]", "O1 and O2": "2 Mo at 1.87 to 1.89 Å (166 to 167° apart)", "O3 and O6": "1 Mo at 1.67 Å", "O4 and O5": "2 Mo (1 at 1.78 and 1 at 2.08 to 2.09 Å) (154 to 155° apart)", "Cl1 and Cl2": "1 Cl at 2.00 Å"}, "shortest_distances_of_other_pairs_Å": {"Mo–Mo": 3.74}, "lowest_mixture_of_other_formulas": [{"formula": "MoO3", "space_group": "P2_1/c", "share_of_atoms": 0.8, "formation_energy_eV_per_atom": -2.094}, {"formula": "Cl2", "space_group": "Cmce", "share_of_atoms": 0.2, "formation_energy_eV_per_atom": -0.207, "structure_is_from": "the Materials Project"}], "energy_above_that_mixture_meV_per_atom": 86}, "notes_on_the_results": {"notes": ["DFT reaches this structure both by itself and after a learned potential has taken the relaxation's first steps. No distortion of lower symmetry was looked for, except any that an order of spins or orbitals brings, so the crystal may be unstable against one.", "The crystal's relaxation moved far from the starting structure.", "Through its 5 O, each Mo shares corners with 4 Mo (Mo–O–Mo 154 to 167°). That count leaves out Cl.", "The strongest bonds, judged by their lengths, form layers and separate Cl₂ groups, and the shortest contact between those is O–Cl at 2.75 Å.", "The MoO₃ in the mixture lies 24 meV per atom below a measured form, which is in space group Pnma (COD 9014987).", "No moments survive from a start with parallel spins.", "The band gap is indirect, from the zone-boundary point k = (0.5, 0, 0) to the zone-boundary point k = (0, 0, 0.5). The least direct gap lies at Γ. Here k is in the reciprocal axes of the conventional cell.", "At its size, the gap in r²SCAN+rVV10 is typically 20 to 40% too narrow, by our tests, and can be under half the real one."]}, "run_times": {"relaxation_and_ground_state": ["The learned potential PET-MAD, first guess at the structure, which DFT may not use (10 atoms): 11 s on 4 vCPUs (AMD EPYC).", "r²SCAN+rVV10 single point, 2 runs (10 atoms, 54 k-points, spin-polarised): 8 to 9 s each on 16 vCPUs (Intel Xeon).", "r²SCAN+rVV10 relaxation, 5 runs (10 atoms): from 6 s (54 k-points, 2 steps) to 24 s (240 k-points, 2 steps) on 16 vCPUs (Intel Xeon), summing to 77 s.", "r²SCAN+rVV10 single point with band energies, 2 runs (10 atoms, 128 k-points): 9 s (bands at 38 k-points) and 19 s (bands at 371 k-points) on 16 vCPUs (Intel Xeon).", "Together these used 33 vCPU-minutes."]}}